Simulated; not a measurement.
{"formula": "Mg8Au3Bi2", "space_group": "Cmmm", "property": "Bader charges", "method": {"name": "r²SCAN, with Bader's analysis of the density", "program": "our DFT code", "known_error": "In our tests on over 100 crystals, our DFT code's and VASP's mean charges of an element differed by 0.01 e in the median, and by about 0.3 e at most, in perchlorates, where our DFT code's match a calculation with all the electrons."}, "notes": ["Sites are numbered by element in the order of the structure's list, and are given only where an element's atoms differ by 0.05 e or more.", "A Bader charge is not an oxidation state: in a salt it's usually smaller, and in an alloy it also counts how the atoms share the space.", "Our own script averages the atoms' charges, and gives any maximum of the density on a bond between two like atoms of a non-metal or metalloid to those atoms.", "Electrons between the atoms, as in an electride, count as an atom's unless the density has a maximum there.", "The values leave out spin–orbit coupling."], "structure": {"cell": {"a": 9.055, "b": 14.638, "c": 4.511}, "sites": [["Mg", "4i", 0, 0.1055, 0], ["Mg", "4i", 0, 0.3805, 0], ["Mg", "8q", 0.2512, 0.1131, 0.5], ["Au", "2c", 0.5, 0, 0.5], ["Au", "4g", 0.2556, 0, 0], ["Bi", "4j", 0, 0.2413, 0.5]], "relaxed_in": "r²SCAN", "starting_structure": "a calculated one from the Alexandria database"}, "values": {"mean_charges_e": {"Mg": 1.53, "Au": -2.53, "Bi": -2.32}, "charges_of_unlike_sites_e": {"Au1": -1.78, "Au2": -2.9}, "mean_basin_volumes_Å3": {"Mg": 7.5, "Au": 41.8, "Bi": 56.6}}, "ground_state": {"method": "r²SCAN", "program": "our DFT code", "energy_above_hull_meV_per_atom": 39, "magnetic_order": "none"}, "run_times": {"this_property": ["Our DFT code, r²SCAN single point with Bader charges (13 atoms, 288 k-points): 15 s on 16 vCPUs (AMD EPYC)."]}}